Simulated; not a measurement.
{"formula": "Sm5DyN6", "space_group": "C2/m", "property": "effective masses", "method": {"name": "r²SCAN without spin–orbit coupling or phonons, as the bare bands' conductivity masses, averaged over each edge's carriers at 300 K", "program": "Our DFT code and BoltzTraP2 26.3.1"}, "notes": ["A carrier's mass is the harmonic mean over directions.", "The distance to the next band is the least at one k-point, among the states within 0.1 eV of the edge.", "Real 4f levels, which are left out, can lie within the gap, and then take the place of a band edge.", "Coordinates of k are in the reciprocal axes of the conventional cell.", "The remaining notes are on the crystal's structure and ground state.", "Sm and Dy are calculated as trivalent, with their 4f electrons held in the core, so those moments and levels are left out. Their PAW files are pslibrary's, regenerated with an added f projector that was set by agreement with VASP.", "Sm's empty 4f level may really lie below the conduction band, and narrow the gap."], "caution": "Some of these results are doubtful; see the notes after them.", "structure": {"cell": {"a": 6.157, "b": 10.662, "c": 6.156, "beta": 109.47}, "sites": [["Sm", "2a", 0, 0, 0], ["Sm", "4g", 0, 0.334, 0], ["Sm", "4h", 0, 0.1668, 0.5], ["Dy", "2d", 0, 0.5, 0.5], ["N", "4i", 0.2539, 0, 0.7478], ["N", "8j", 0.2468, 0.3356, 0.7475]], "relaxed_in": "r²SCAN", "starting_structure": "a calculated one from the Alexandria database"}, "values": {"electron_mass_mₑ": 0.15, "electron_density_of_states_mass_mₑ": 0.45, "effective_density_of_conduction_states_at_300_K_per_cm3": 7.6e+18, "conduction_bottom_at": "zone-boundary point k = (0, 1, 0)", "distance_to_the_next_conduction_band_eV": 1.38, "hole_mass_mₑ": 0.45, "hole_masses_by_direction_mₑ": {"at 5° from [10−1]": 0.43, "across that direction": 0.45}, "hole_density_of_states_mass_mₑ": 1.2, "effective_density_of_valence_states_at_300_K_per_cm3": 3.1e+19, "valence_top_at": "Γ", "distance_to_the_next_valence_band_eV": 0.0}, "ground_state": {"method": "r²SCAN", "program": "our DFT code", "energy_above_hull_meV_per_atom": 6, "magnetic_order_without_4f_moments": "none"}, "notes_on_the_results": {"notes": ["Three bands meet at the valence top, to within 5 meV.", "HSE06 puts the conduction bottom at zone-boundary point k = (0.5, 0.5, −0.5), so the electrons' masses may differ from these.", "The gap of these bands, 0.21 eV, is well under HSE06's, 0.68, so a light band's mass is probably too light.", "The remaining notes are on the crystal's structure and ground state.", "In r²SCAN, a gap as narrow as this crystal's is often half the real one, or less."], "on_the_method": {"known_error": "These bands' gap is far from HSE06's, which our tests don't cover, and a light band's mass can then be off by a factor of two or more."}}, "run_times": {"this_property": ["Our DFT code, r²SCAN single point with band energies, 5 runs (12 atoms, 5×5×5 k-mesh): from 9 s (bands at 94 k-points) to 15 s (bands at 289 k-points) on 16 vCPUs (Intel Xeon), summing to 63 s.", "BoltzTraP2, band interpolation and Boltzmann transport (12 atoms, 5 bands, 608 irreducible k-points): 14 s on 4 vCPUs (Intel Xeon).", "Together these used 18 vCPU-minutes."]}}